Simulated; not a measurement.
{"material": "amorphous SiO₂/largely crystalline HfO₂ with an oxide layer of 75% Y and 25% Sc", "family": "dipole layers between amorphous silica and largely crystalline hafnia", "design": {"dopant": "Y", "codopant": "Sc", "share": 25}, "added_cations_1e14_per_cm2": {"Sc": 1.81, "Y": 5.44}, "method": "Learned potentials made this structure. NEP89 quenched the two films, and PET-MAD relaxed them, and then, with every mass set to 25 u, melted the middle of the stack at 5000 K, held it at 3200 K for 4.5 ps, cooled it to 1400 K in 9 ps and then to 100 K, and relaxed it. r²SCAN in our DFT code at 500 eV (PAW, Γ point, dipole correction) then relaxed it for up to 12 steps, towards 0.12 eV/Å. Atoms tagged 0 stayed where the potentials put them, and those tagged 2 moved as one body. The undoped stacks' and crystalline oxides' values were calculated beforehand in our DFT code, with the same PAW files. A threshold shift is the vacuum step of a blank, which is the same stack with a layer of HfO₂, less this stack's.", "check_against_measurements": {"summary": "This method missed its check against measured shifts twice. At first, against the stack with no layer, only three of La, Al, Y, Mg and Sc had the right sign, where four were asked. The blank was brought in after that, and Ti, Ta, Sr and three lanthanides were tried, the last with Y standing in for them in the melt. Differences between layers were then 0.32 V off (root mean square), where 0.25 was allowed and predicting no change gives 0.44. Against the blank, ten of the 11 shifts were too negative, and two of the three measured as positive weren't reproduced. The most negative shift was about twice the largest reported for it, and for the four new elements with negative measured shifts, differences were no better than predicting none. So the check supports a large change's direction, and not its size. Most measured doses are unknown, and two values are inferred from abstracts. The other elements, and the gap, thickness and energy, are unchecked.", "properties": {"threshold shift": {"bar": "missed, with differences between layers 0.32 V off, where 0.25 was allowed and predicting no change gives 0.44, and two of three measured positive shifts not reproduced", "least_change_taken_as_resolved": "0.75 V"}}}, "limits": "There is no silicon channel, gate metal or fixed charge, and the layer was put at the interface by hand. The potentials have no explicit long-range electrostatics. PET-MAD's energies favour large dipoles more than r²SCAN's do, so it probably exaggerates differences between layers. The slab's free faces can set its gap. The melt's height is fixed by an assumed volume for each oxide, which the added thickness mostly repeats.", "zero_of_the_shifts": "The blank only adds HfO₂ to HfO₂, which should shift nothing, yet its vacuum step lies 0.26 ± 0.05 V from that of the stack with no layer, for an unknown cause. So the zero of these shifts is unsure by about that much, and those from the blank were mostly more negative than the measured ones.", "cells": 128, "threshold_shift_V": {"mean": -0.371, "standard_error": 0.071}, "added_thickness_angstrom": {"mean": 2.417, "standard_error": 0.023}, "slab_gap_r2SCAN_plus_HSE06_opening_eV": {"mean": 4.952, "standard_error": 0.036}, "energy_per_cation_from_crystalline_oxide_eV": {"mean": 0.015, "standard_error": 0.033}, "single_cells_shifts_V": [-0.33, -0.61, -2.25, 0.41, -1.23, -0.06, -1.1, -1.44, -1.04, -0.51, -0.32, -0.05, -1.97, -0.54, 0.76, -0.22, -0.36, -0.74, -0.3, -0.49, -2.1, -0.72, 0.88, 1.39, -1.22, 0.24, 0.17, -0.17, 0.19, -1.51, -0.22, -0.76, 0.03, -0.74, 0.08, -1.53, -0.47, -0.25, -0.87, -0.99, -0.49, 0.66, 0.4, 0.53, -1.23, 0.53, 1.12, 0.14, 0.01, 0.7, -0.3, -0.09, -0.95, 0.12, -0.43, 0.23, -0.52, -0.35, -0.99, -1.08, 0.8, -1.23, 0.71, -1.85, -0.89, 0.61, -0.61, -1.93, -0.49, 0.42, 1.53, 0.59, 0.77, -1.57, -0.01, -0.2, 0.17, -0.49, -1.56, -0.65, -0.91, -0.86, -0.11, -1.12, -0.07, -1.74, -2.28, -0.41, 0.01, -1.2, -0.25, 0.36, 0.54, -0.02, 1.16, -0.06, -0.14, -0.91, -0.23, -0.19, -1.46, 0.4, -0.66, 1.38, -0.0, -0.32, -1.29, 0.24, -0.24, -0.12, -0.02, -1.72, 0.47, -1.16, -0.86, -1.69, -0.88, -0.23, 0.08, -0.62, -0.45, 0.24, 0.38, -1.99, 0.5, 0.0, -0.23, 0.1], "report": "Means over 128 cells, each ± its standard error. Learned potentials melted, quenched and relaxed them, and r²SCAN relaxed their middles further.\nThreshold shift from the blank: −0.37 ± 0.07 V. Single cells scatter by 0.81 V, with quartiles of −0.90, −0.28 and +0.15 V.\nThat is a dipole of −0.14 ± 0.03 D for each added cation, counted positive where the hafnia's side is positive.\nFrom the stack with no layer, the shift would be −0.11 ± 0.08 V. The check against measurements didn't settle which zero is better.\nFormal ionic charges on the same atoms, with no electronic screening, would give −0.41 ± 0.29 V from the blank.\nIn 4 of the cells, HSE06 at fixed atoms moves the shift by −0.01 ± 0.03 V. That isn't included.\nMeasured with Sc alone, in other stacks: −0.05 V for a whole film of its oxide, with fixed charge taken out (Adachi et al., ECS Transactions 11(4), 157, 2007).\nMeasured with Y alone, in other stacks: −0.14 V for 0.1 nm of its oxide, and −0.22 V for 0.7 nm (Zheng et al., IEEE Transactions on Electron Devices, 2022).\nSc: effective coordination number 4.7, with Sc–O bonds of 2.06 Å. Of its oxygens, 40% also bind Si and 57% Hf. Its depths have a standard deviation of 1.9 Å.\nY: effective coordination number 5.2, with Y–O bonds of 2.26 Å. Of its oxygens, 47% also bind Si and 57% Hf. Its depths have a standard deviation of 2.0 Å.\nAgainst the stack with no layer, Si–O–Si bridges change by −2.8 ± 0.2 a cell, and oxygens on just one Si by +5.7 ± 0.4. Against the blank, whose HfO₂ itself opens about two bridges, they change by −0.7 ± 0.2 and +1.6 ± 0.4.\nThickness added to the stack with no layer: +2.42 ± 0.02 Å. The melt was held 2.59 Å taller, by an assumed 35.6 Å³ for each added cation with its oxygen, so this thickness mostly repeats an input.\nGap of the whole slab: 4.95 ± 0.04 eV, against 5.09 in the blank. It is r²SCAN's mean of 3.97 eV, plus the 0.98 eV that HSE06 adds in 4 of the cells.\nIn r²SCAN the highest filled state lies 95% on O, with 28% in the two unmelted outer layers. In r²SCAN the lowest empty state lies 44% on O, 39% on Hf, 8% on Sc, 5% on Y, with 52% in the two unmelted outer layers. A state's shares are as our DFT code divides it among the atoms, and another division would give other shares.\nEnergy to take in a cation from Sc₂O₃ (space group 206, relaxed in r²SCAN in VASP) and Y₂O₃ (space group 206, relaxed in r²SCAN in VASP): +0.01 ± 0.03 eV. It includes what the fast quench leaves in the glass.\nr²SCAN's root mean square force on the melted atoms was 0.18 eV/Å before it relaxed them. The largest force left in a cell has a median of 0.10 eV/Å, and is at most 1.55.", "run_times": ["melt and quench of 2 cells with the learned potential PET-MAD, 64 runs (164 atoms): 2,374 to 6,176 s each on 4 vCPUs (AMD EPYC, Intel Xeon).", "r²SCAN relaxation in our DFT code, 128 runs (164 atoms): 116 to 1,543 s each on 16 vCPUs (AMD EPYC, Intel Xeon).", "HSE06 single point in our DFT code, 4 runs (164 atoms): 417 to 856 s each on 16 vCPUs (AMD EPYC, Intel Xeon)."]}